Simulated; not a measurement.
{"material": "FeB₄ on BeTe(001)", "family": "metallic compounds on III–V and II–VI semiconductors", "design": {"semiconductor": "BeTe", "face": "(001)", "contact": "FeB4"}, "name": "FeB₄ on BeTe(001)", "semiconductor": "BeTe", "semiconductor_face": "(001)", "contact": "FeB4", "contact_structure": "relaxed from COD 1512396", "contact_space_group": "Pnnm", "spin": "none, so any magnetic order is left out", "terminating_element": null, "segregated_element": null, "method": "Periodic cells of alternating semiconductor and contact, each with two interfaces and its own orientation of the contact, which takes the strain. The learned potential PET-MAD chose each cell's endings and arrangement. Our DFT code then relaxed all but the semiconductor's middle in r²SCAN (PAW, 480 eV). A barrier joins r²SCAN's Fermi level to the bulk's HSE06 band edges through the electrostatic potential in that middle, with spin–orbit coupling in the valence edge. It and the interface energy are means of the cell's two interfaces. The interface energy is against the bulk semiconductor and the strained contact, whose strain energy is the learned potential's, at the chemical potentials given, which are in the middle of any range that is left free, and against the pure element for any added atoms. That with no reservoir has each cell at the potentials that favour it least, of those that the two crystals allow. A relaxation has settled once its forces are under 0.12 eV/Å and the next step promises under 0.03 eV, or once they are under 0.35 eV/Å and two steps have gained under 0.03 eV.", "check_against_measurements": {"summary": "This method failed its comparison with measurements on such contacts. Against 47 published barriers of cleanly laid contacts on III–V crystals, nearly all pure metals and two on an antimony-covered face, it was 0.30 eV off (root mean square), and 0.19 eV too low on average. The difference between two contacts on one crystal was 0.22 eV off, which is worse than the 0.17 eV of predicting none, though the difference between two semiconductors under one metal did beat that. These compounds, the ordered alloys and interface energies are unchecked. So these values are this method's, and aren't known to be a real contact's.", "properties": {}}, "notes": ["every interface is clean and at 0 K; the search lets the outer 3 to 4 Å of each crystal mix, which for a reactive metal can take up most or all of the contact, as that may be only 11 Å thick", "the search is short and can miss the lowest arrangement, and the barriers have no image lowering or band bending", "the k-mesh is shifted to leave out the zone's centre, so states at a band's very edge aren't sampled; a negative barrier means that the Fermi level lies in the band, and its size is rough", "VASP supplied the band edges' small steps from the k-mesh to the true extrema, and the spin–orbit shift", "the comparison with measurements above has no II–VI crystal; in a separate one, electron barriers on ZnS, ZnTe and CdTe were nearly 0.4 eV too low"], "caution": "Some of these results are doubtful; see the notes after them.", "electron_barrier_eV": 1.66, "hole_barrier_eV": 0.75, "hse06_band_gap_eV": 2.41, "interface_energy_J_per_m2": 1.91, "interface_energy_with_no_reservoir_J_per_m2": 2.3, "values_are": "means over the cells", "cells_without_a_result": 0, "barrier_standard_error_eV": 0.23, "barrier_standard_error_is": "from these cells' scatter", "chemical_potentials_against_the_elements_eV": {"Be": -0.47, "Te": -0.47, "Fe": -0.23, "B": -0.06}, "cells": [{"contact_face": "(100)", "contact_strains_percent": [4.1, -2.2], "area_angstrom2": 96.1, "formula": "B144Be49Fe45Te54", "electron_barrier_eV": 1.9, "hole_barrier_eV": 0.51, "interface_energy_J_per_m2": 1.62, "rough_electron_barriers_at_the_semiconductors_upper_and_lower_faces_from_the_field_in_its_middle_eV": [2.15, 1.65], "k_mesh": [4, 4, 1], "largest_force_eV_per_angstrom": 0.15, "relaxation_settled": true, "thickest_mixed_layer_angstrom": 0.0, "contact_atoms": 189, "contact_atoms_over_3.6_angstrom_from_the_semiconductors": 137, "structure_from_the_learned_potential": {"lattice_angstrom": [[4.002, 8.005, 0.0], [-8.005, 8.005, 0.0], [2.909, -5.969, 40.146]], "species": ["B", "B", "B", "B", "B", "B", "Fe", "Fe", "Fe", "Fe", "Fe", "Fe", "B", "B", "B", "B", "B", "B", "B", "B", "B", "B", "B", "B", "B", "B", "B", "B", "B", "B", "B", "B", "B", "B", "B", "B", "Fe", "Fe", "Fe", "Fe", "Fe", "Fe", "Fe", "Fe", "Te", "Te", "Te", "Te", "Te", "Te", "Be", "Be", "Be", "Be", "Be", "Be", "Te", "Te", "Te", "Te", "Te", "Te", "Be", "Be", "Be", "Be", "Be", "Be", "Te", "Te", "Te", "Te", "Te", "Te", "Be", "Be", "Be", "Be", "Be", "Be", "Te", "Te", "Te", "Te", "Te", "Te", "Be", "Be", "Be", "Be", "Be", "Be", "Te", "Te", "Te", "Te", "Te", "Te", "Be", "Be", "Be", "Be", "Be", "Be", "Te", "Te", "Te", "Te", "Te", "Te", "Be", "Be", "Be", "Be", "Be", "Be", "Te", "Te", "Te", "Te", "Te", "Te", "Be", "Be", "Be", "Be", "Be", "Be", "Te", "Te", "Te", "Te", "Te", "Te", "Be", "Be", "Be", "Be", "Be", "Te", "Te", "Te", "Te", "Te", "Te", "Be", "Be", "Fe", "Fe", "Fe", "Fe", "Fe", "Fe", "Fe", "B", "B", "B", "B", "B", "B", "B", "B", "B", "B", "B", "B", "B", "B", "B", "B", "B", "B", "B", "B", "B", "B", "B", "B", "Fe", "Fe", "Fe", "Fe", "Fe", "Fe", "B", "B", "B", "B", "B", "B", "B", "B", "B", "B", "B", "B", "B", "B", "B", "B", "B", "B", "B", "B", "B", "B", "B", "B", "Fe", "Fe", "Fe", "Fe", "Fe", "Fe", "B", "B", "B", "B", "B", "B", "B", "B", "B", "B", "B", "B", "B", "B", "B", "B", "B", "B", "B", "B", "B", "B", "B", "B", "Fe", "Fe", "Fe", "Fe", "Fe", "Fe", "B", "B", "B", "B", "B", "B", "B", "B", "B", "B", "B", "B", "B", "B", "B", "B", "B", "B", "B", "B", "B", "B", "B", "B", "Fe", "Fe", "Fe", "Fe", "Fe", "Fe", "B", "B", "B", "B", "B", "B", "B", "B", "B", "B", "B", "B", "B", "B", "B", "B", "B", "B"], "cartesian_positions_angstrom": [[-2.601, 5.585, -16.478], [-7.278, 8.281, -16.447], [0.1, 10.902, -16.407], [-1.238, 8.238, -16.396], [-4.573, 13.562, -16.367], [-5.886, 10.897, -16.342], [-4.266, 6.51, -15.728], [-1.596, 11.894, -15.644], [0.419, 3.848, -15.627], [-0.892, 1.261, -15.613], [1.704, 6.431, -15.604], [-2.957, 9.14, -15.612], [1.359, 10.15, -14.787], [0.054, 7.499, -14.743], [-4.665, 10.171, -14.757], [-3.314, 12.824, -14.76], [-5.9, 7.454, -14.651], [-1.272, 4.784, -14.619], [-0.147, 11.012, -14.489], [-7.415, 8.34, -14.481], [-2.788, 5.681, -14.444], [-1.437, 8.375, -14.431], [-4.79, 13.699, -14.421], [-1.791, 13.646, -14.362], [-1.138, 2.981, -14.326], [1.599, 8.335, -14.324], [0.241, 5.699, -14.301], [-4.404, 8.358, -14.3], [-3.098, 10.997, -14.32], [-6.144, 11.054, -14.291], [-2.913, 7.47, -14.289], [-4.288, 4.778, -14.277], [3.052, 7.493, -14.259], [-1.65, 10.152, -14.253], [0.39, 2.131, -14.187], [1.728, 4.813, -14.165], [-3.298, 14.578, -13.515], [0.052, 9.239, -13.52], [-1.288, 6.574, -13.488], [-2.691, 3.837, -13.479], [-5.957, 9.196, -13.421], [-4.576, 11.895, -13.376], [-4.378, 6.554, -13.318], [0.155, 3.954, -13.164], [-4.068, 10.084, -11.491], [0.192, 1.997, -11.402], [-0.11, 5.879, -11.341], [0.184, 10.396, -11.341], [-4.074, 13.732, -11.32], [-4.105, 5.948, -11.016], [-1.97, 10.088, -10.077], [1.942, 6.0, -9.985], [-1.873, 1.989, -9.976], [-5.925, 10.098, -9.912], [-2.009, 5.939, -9.841], [-2.145, 13.908, -9.808], [-1.965, 8.056, -8.591], [2.017, 8.004, -8.561], [-6.028, 8.026, -8.521], [1.991, 4.04, -8.461], [-1.955, 3.95, -8.442], [-2.037, 11.934, -8.424], [-3.992, 8.011, -7.133], [0.009, 8.029, -7.121], [4.0, 8.015, -7.086], [0.01, 11.976, -7.062], [-4.029, 11.998, -7.034], [0.017, 4.008, -7.03], [0.0, 1.996, -5.648], [0.001, 6.032, -5.67], [0.005, 9.99, -5.655], [-3.993, 6.006, -5.691], [-4.012, 9.982, -5.661], [-4.0, 14.018, -5.658], [-2.001, 14.008, -4.245], [-6.004, 10.006, -4.245], [2.001, 6.004, -4.245], [-2.001, 2.001, -4.245], [-2.001, 6.004, -4.245], [-2.001, 10.006, -4.245], [-6.004, 8.005, -2.83], [-6.004, 12.007, -2.83], [2.001, 8.005, -2.83], [-2.001, 4.002, -2.83], [-2.001, 8.005, -2.83], [-2.001, 12.007, -2.83], [-4.002, 4.002, -1.415], [-4.002, 8.005, -1.415], [-4.002, 12.007, -1.415], [0.0, 0.0, -1.415], [0.0, 4.002, -1.415], [0.0, 8.005, -1.415], [-4.002, 6.004, 0.0], [-4.002, 10.006, 0.0], [-4.002, 14.008, 0.0], [0.0, 2.001, 0.0], [0.0, 6.004, 0.0], [0.0, 10.006, 0.0], [-2.001, 2.001, 1.415], [-2.001, 6.004, 1.415], [-2.001, 10.006, 1.415], [-6.004, 6.004, 1.415], [-6.004, 10.006, 1.415], [2.001, 6.004, 1.415], [-2.001, 4.002, 2.83], [-2.001, 8.005, 2.83], [-2.001, 12.007, 2.83], [-6.004, 8.005, 2.83], [-6.004, 12.007, 2.83], [2.001, 8.005, 2.83], [0.0, 0.0, 4.245], [0.0, 4.002, 4.245], [0.0, 8.005, 4.245], [-4.002, 4.002, 4.245], [-4.002, 8.005, 4.245], [-4.002, 12.007, 4.245], [-0.013, 1.991, 5.653], [-0.026, 6.005, 5.663], [0.004, 10.007, 5.649], [-3.969, 6.002, 5.661], [-3.997, 10.001, 5.644], [-4.009, 14.018, 5.664], [-6.005, 9.974, 7.041], [-1.974, 13.962, 7.061], [1.964, 6.003, 7.061], [-1.997, 10.072, 7.079], [-2.011, 2.09, 7.1], [-1.994, 5.927, 7.165], [-1.887, 12.028, 8.459], [1.949, 3.96, 8.433], [1.96, 8.044, 8.469], [-5.935, 7.98, 8.497], [-2.026, 8.03, 8.53], [-2.06, 3.974, 8.62], [-3.946, 11.963, 9.624], [-7.999, 7.992, 9.788], [-0.03, 3.936, 9.887], [-0.022, 8.002, 9.889], [-3.984, 8.188, 10.031], [-4.045, 13.919, 10.969], [-3.878, 10.264, 11.297], [0.006, 5.963, 11.323], [0.136, 1.759, 11.376], [-0.333, 10.199, 11.416], [-3.754, 6.445, 11.834], [-0.878, 12.409, 12.366], [2.017, 5.527, 12.675], [2.695, 8.78, 13.215], [-1.67, 5.919, 13.318], [-3.73, 13.876, 13.388], [-4.99, 11.216, 13.404], [-6.524, 8.585, 13.424], [-0.366, 8.688, 13.455], [-3.047, 3.119, 13.456], [-2.0, 12.939, 14.036], [-4.791, 7.629, 14.076], [1.266, 7.656, 14.129], [-0.001, 5.022, 14.109], [1.444, 4.136, 14.138], [2.766, 6.82, 14.175], [-0.557, 12.112, 14.237], [-3.232, 6.757, 14.206], [-3.39, 10.297, 14.278], [-1.367, 2.378, 14.282], [-1.522, 4.142, 14.29], [-4.923, 9.409, 14.3], [-1.915, 9.467, 14.327], [-6.253, 6.737, 14.342], [-0.24, 6.814, 14.373], [-3.522, 12.097, 14.362], [0.085, 1.455, 14.455], [1.14, 9.416, 14.466], [-1.717, 7.656, 14.662], [-6.369, 10.329, 14.684], [-3.006, 4.948, 14.69], [-5.014, 12.942, 14.716], [-3.717, 15.578, 14.757], [-0.363, 10.294, 14.787], [-3.465, 8.528, 15.492], [-4.744, 5.954, 15.53], [1.276, 6.02, 15.568], [-0.059, 3.339, 15.548], [-2.057, 11.328, 15.579], [2.562, 8.476, 15.649], [-1.782, 4.262, 16.271], [-5.138, 9.554, 16.273], [-6.467, 6.873, 16.285], [-0.476, 6.913, 16.298], [-3.783, 12.236, 16.304], [0.865, 9.57, 16.338], [-3.899, 15.711, 16.601], [-6.578, 10.419, 16.539], [-3.24, 5.076, 16.55], [-5.239, 13.068, 16.556], [-1.934, 7.744, 16.548], [-0.585, 10.413, 16.592], [-2.243, 13.087, 16.695], [-4.936, 7.733, 16.683], [-1.568, 2.415, 16.654], [-3.581, 10.39, 16.623], [-0.239, 5.1, 16.68], [1.063, 7.729, 16.758], [2.55, 6.88, 17.091], [-0.122, 1.567, 17.045], [-0.776, 12.244, 17.056], [1.22, 4.243, 17.046], [-3.461, 6.891, 17.041], [-2.133, 9.566, 17.042], [-3.712, 13.899, 17.794], [-6.386, 8.59, 17.767], [-3.034, 3.252, 17.77], [-5.041, 11.237, 17.759], [-1.714, 5.918, 17.771], [-0.401, 8.573, 17.785], [-1.963, 12.932, 18.532], [-4.643, 7.596, 18.515], [-1.301, 2.265, 18.514], [-3.308, 10.253, 18.502], [0.036, 4.93, 18.518], [1.356, 7.584, 18.564], [2.825, 6.739, 18.886], [0.153, 1.416, 18.87], [-0.505, 12.087, 18.874], [1.495, 4.078, 18.864], [-3.182, 6.751, 18.866], [-1.855, 9.42, 18.881], [-6.185, 6.758, 18.937], [-4.847, 9.423, 18.931], [-1.508, 4.092, 18.929], [-3.51, 12.078, 18.929], [-0.192, 6.748, 18.951], [1.15, 9.431, 18.936], [-3.641, 15.599, 19.294], [-6.308, 10.262, 19.291], [-2.97, 4.929, 19.298], [-4.971, 12.918, 19.303], [-1.649, 7.595, 19.309], [-0.31, 10.262, 19.302], [-4.721, 5.919, 20.036], [-3.394, 8.576, 20.04], [-0.05, 3.248, 20.033], [-2.051, 11.249, 20.041], [1.275, 5.909, 20.042], [2.612, 8.58, 20.038], [-6.474, 6.905, 20.764], [-5.137, 9.57, 20.759], [-1.803, 4.236, 20.758], [-3.806, 12.231, 20.76], [-0.479, 6.9, 20.776], [0.86, 9.575, 20.769], [-3.927, 15.747, 21.133], [-6.591, 10.414, 21.127], [-3.259, 5.077, 21.126], [-5.264, 13.067, 21.132], [-1.933, 7.744, 21.147], [-0.597, 10.408, 21.146], [-2.27, 13.088, 21.195], [-4.936, 7.746, 21.208], [-1.601, 2.416, 21.197], [-3.602, 10.415, 21.199], [-0.267, 5.076, 21.203], [1.057, 7.754, 21.205], [2.518, 6.897, 21.512], [-0.137, 1.576, 21.513], [-0.808, 12.251, 21.532], [1.19, 4.23, 21.547], [-3.478, 6.899, 21.544], [-2.152, 9.57, 21.557], [-3.743, 13.921, 22.278], [-6.402, 8.603, 22.283], [-3.068, 3.266, 22.281], [-5.07, 11.251, 22.3], [-1.732, 5.912, 22.293], [-0.417, 8.596, 22.306], [-2.0, 12.959, 23.021], [-4.681, 7.594, 23.033], [-1.349, 2.27, 23.019], [-3.339, 10.265, 23.045], [0.001, 4.926, 23.036], [1.318, 7.606, 23.014], [2.788, 6.752, 23.332], [0.127, 1.432, 23.339], [-0.519, 12.12, 23.354], [1.458, 4.086, 23.394], [-3.201, 6.738, 23.367], [-1.891, 9.43, 23.417], [-6.242, 6.782, 23.584], [-4.876, 9.422, 23.545], [-1.542, 4.094, 23.554], [-3.532, 12.097, 23.515], [-0.217, 6.752, 23.522], [1.092, 9.467, 23.569]]}, "structure_relaxed_in_r2scan": {"lattice_angstrom": [[4.002, 8.005, 0.0], [-8.005, 8.005, 0.0], [2.84, -6.001, 40.111]], "species": ["B", "B", "B", "B", "B", "B", "Fe", "Fe", "Fe", "Fe", "Fe", "Fe", "B", "B", "B", "B", "B", "B", "B", "B", "B", "B", "B", "B", "B", "B", "B", "B", "B", "B", "B", "B", "B", "B", "B", "B", "Fe", "Fe", "Fe", "Fe", "Fe", "Fe", "Fe", "Fe", "Te", "Te", "Te", "Te", "Te", "Te", "Be", "Be", "Be", "Be", "Be", "Be", "Te", "Te", "Te", "Te", "Te", "Te", "Be", "Be", "Be", "Be", "Be", "Be", "Te", "Te", "Te", "Te", "Te", "Te", "Be", "Be", "Be", "Be", "Be", "Be", "Te", "Te", "Te", "Te", "Te", "Te", "Be", "Be", "Be", "Be", "Be", "Be", "Te", "Te", "Te", "Te", "Te", "Te", "Be", "Be", "Be", "Be", "Be", "Be", "Te", "Te", "Te", "Te", "Te", "Te", "Be", "Be", "Be", "Be", "Be", "Be", "Te", "Te", "Te", "Te", "Te", "Te", "Be", "Be", "Be", "Be", "Be", "Be", "Te", "Te", "Te", "Te", "Te", "Te", "Be", "Be", "Be", "Be", "Be", "Te", "Te", "Te", "Te", "Te", "Te", "Be", "Be", "Fe", "Fe", "Fe", "Fe", "Fe", "Fe", "Fe", "B", "B", "B", "B", "B", "B", "B", "B", "B", "B", "B", "B", "B", "B", "B", "B", "B", "B", "B", "B", "B", "B", "B", "B", "Fe", "Fe", "Fe", "Fe", "Fe", "Fe", "B", "B", "B", "B", "B", "B", "B", "B", "B", "B", "B", "B", "B", "B", "B", "B", "B", "B", "B", "B", "B", "B", "B", "B", "Fe", "Fe", "Fe", "Fe", "Fe", "Fe", "B", "B", "B", "B", "B", "B", "B", "B", "B", "B", "B", "B", "B", "B", "B", "B", "B", "B", "B", "B", "B", "B", "B", "B", "Fe", "Fe", "Fe", "Fe", "Fe", "Fe", "B", "B", "B", "B", "B", "B", "B", "B", "B", "B", "B", "B", "B", "B", "B", "B", "B", "B", "B", "B", "B", "B", "B", "B", "Fe", "Fe", "Fe", "Fe", "Fe", "Fe", "B", "B", "B", "B", "B", "B", "B", "B", "B", "B", "B", "B", "B", "B", "B", "B", "B", "B"], "cartesian_positions_angstrom": [[-2.482, 5.597, -16.407], [-7.176, 8.306, -16.396], [0.184, 10.935, -16.375], [-1.142, 8.247, -16.357], [-4.489, 13.594, -16.361], [-5.806, 10.922, -16.33], [-4.163, 6.602, -15.732], [-1.512, 11.9, -15.665], [0.489, 3.839, -15.66], [-0.829, 1.272, -15.624], [1.801, 6.514, -15.628], [-2.89, 9.109, -15.625], [1.424, 10.189, -14.773], [0.107, 7.53, -14.762], [-4.587, 10.214, -14.73], [-3.252, 12.823, -14.744], [-5.851, 7.504, -14.64], [-1.247, 4.853, -14.752], [-0.094, 11.026, -14.436], [-7.381, 8.377, -14.404], [-2.759, 5.733, -14.408], [-1.381, 8.406, -14.356], [-4.737, 13.726, -14.417], [-1.722, 13.659, -14.334], [-1.076, 3.024, -14.324], [1.669, 8.365, -14.284], [0.317, 5.742, -14.334], [-4.341, 8.396, -14.228], [-3.011, 11.026, -14.209], [-6.099, 11.1, -14.292], [-2.846, 7.532, -14.165], [-4.25, 4.794, -14.26], [3.097, 7.518, -14.192], [-1.623, 10.193, -14.171], [0.435, 2.17, -14.176], [1.776, 4.858, -14.183], [-3.241, 14.568, -13.526], [0.141, 9.245, -13.524], [-1.227, 6.545, -13.503], [-2.599, 3.924, -13.514], [-5.902, 9.28, -13.39], [-4.562, 11.949, -13.382], [-4.307, 6.555, -13.293], [0.206, 4.02, -13.184], [-4.097, 10.133, -11.465], [0.17, 2.049, -11.394], [-0.084, 5.915, -11.319], [0.126, 10.386, -11.284], [-4.042, 13.805, -11.298], [-4.066, 5.889, -11.011], [-2.002, 10.078, -10.039], [1.963, 6.009, -9.964], [-1.909, 1.998, -9.951], [-5.95, 10.125, -9.892], [-1.978, 5.912, -9.816], [-2.119, 13.917, -9.797], [-1.989, 8.04, -8.58], [2.016, 8.009, -8.551], [-6.024, 8.03, -8.524], [1.993, 4.056, -8.444], [-1.959, 3.945, -8.42], [-2.045, 11.942, -8.419], [-4.0, 8.007, -7.119], [0.002, 8.025, -7.118], [4.002, 8.011, -7.087], [0.0, 11.973, -7.054], [-4.029, 12.006, -7.024], [0.02, 4.007, -7.02], [0.004, 1.992, -5.65], [-0.001, 6.03, -5.667], [0.002, 9.987, -5.654], [-3.998, 6.004, -5.686], [-4.013, 9.986, -5.659], [-4.0, 14.022, -5.654], [-2.001, 14.008, -4.245], [-6.004, 10.006, -4.245], [2.001, 6.004, -4.245], [-2.001, 2.001, -4.245], [-2.001, 6.004, -4.245], [-2.001, 10.006, -4.245], [-6.004, 8.005, -2.83], [-6.004, 12.007, -2.83], [2.001, 8.005, -2.83], [-2.001, 4.002, -2.83], [-2.001, 8.005, -2.83], [-2.001, 12.007, -2.83], [-4.002, 4.002, -1.415], [-4.002, 8.005, -1.415], [-4.002, 12.007, -1.415], [0.0, 0.0, -1.415], [0.0, 4.002, -1.415], [0.0, 8.005, -1.415], [-4.002, 6.004, 0.0], [-4.002, 10.006, 0.0], [-4.002, 14.008, 0.0], [0.0, 2.001, 0.0], [0.0, 6.004, 0.0], [0.0, 10.006, 0.0], [-2.001, 2.001, 1.415], [-2.001, 6.004, 1.415], [-2.001, 10.006, 1.415], [-6.004, 6.004, 1.415], [-6.004, 10.006, 1.415], [2.001, 6.004, 1.415], [-2.001, 4.002, 2.83], [-2.001, 8.005, 2.83], [-2.001, 12.007, 2.83], [-6.004, 8.005, 2.83], [-6.004, 12.007, 2.83], [2.001, 8.005, 2.83], [0.0, 0.0, 4.245], [0.0, 4.002, 4.245], [0.0, 8.005, 4.245], [-4.002, 4.002, 4.245], [-4.002, 8.005, 4.245], [-4.002, 12.007, 4.245], [-0.012, 1.994, 5.655], [-0.032, 6.008, 5.665], [0.009, 10.005, 5.647], [-3.971, 6.001, 5.659], [-3.999, 10.0, 5.639], [-4.01, 14.022, 5.661], [-6.002, 9.986, 7.032], [-1.977, 13.966, 7.038], [1.964, 6.018, 7.046], [-1.998, 10.052, 7.049], [-2.007, 2.101, 7.094], [-2.0, 5.935, 7.159], [-1.908, 12.012, 8.409], [1.934, 3.982, 8.42], [1.973, 8.059, 8.456], [-5.924, 7.99, 8.482], [-2.015, 8.033, 8.539], [-2.063, 3.985, 8.628], [-3.952, 12.021, 9.577], [-7.985, 8.014, 9.762], [-0.03, 3.944, 9.886], [0.004, 8.047, 9.878], [-3.977, 8.212, 10.006], [-3.968, 13.95, 10.95], [-3.989, 10.305, 11.228], [0.051, 5.997, 11.318], [0.166, 1.772, 11.371], [-0.489, 10.193, 11.42], [-3.736, 6.502, 11.908], [-0.811, 12.404, 12.409], [2.099, 5.484, 12.589], [2.801, 8.711, 13.229], [-1.624, 5.899, 13.348], [-3.725, 13.879, 13.418], [-4.992, 11.226, 13.398], [-6.477, 8.551, 13.448], [-0.294, 8.62, 13.416], [-2.996, 3.094, 13.452], [-1.966, 12.908, 14.046], [-4.726, 7.598, 14.039], [1.312, 7.616, 14.117], [0.039, 4.987, 14.17], [1.472, 4.151, 14.186], [2.773, 6.778, 14.186], [-0.538, 12.077, 14.259], [-3.199, 6.737, 14.26], [-3.306, 10.246, 14.104], [-1.331, 2.343, 14.254], [-1.479, 4.102, 14.282], [-4.859, 9.391, 14.274], [-1.907, 9.452, 14.181], [-6.206, 6.708, 14.339], [-0.2, 6.786, 14.406], [-3.482, 12.057, 14.332], [0.13, 1.45, 14.444], [1.179, 9.388, 14.42], [-1.684, 7.664, 14.633], [-6.319, 10.298, 14.709], [-2.986, 4.908, 14.7], [-4.975, 12.904, 14.749], [-3.693, 15.58, 14.735], [-0.339, 10.249, 14.763], [-3.436, 8.516, 15.546], [-4.714, 5.929, 15.551], [1.313, 6.021, 15.62], [-0.059, 3.271, 15.588], [-2.049, 11.291, 15.6], [2.579, 8.471, 15.678], [-1.765, 4.219, 16.297], [-5.118, 9.532, 16.263], [-6.439, 6.842, 16.312], [-0.437, 6.886, 16.327], [-3.772, 12.209, 16.282], [0.882, 9.539, 16.331], [-3.862, 15.702, 16.568], [-6.549, 10.407, 16.538], [-3.217, 5.048, 16.536], [-5.215, 13.056, 16.556], [-1.894, 7.734, 16.517], [-0.567, 10.381, 16.55], [-2.232, 13.054, 16.682], [-4.914, 7.723, 16.673], [-1.561, 2.379, 16.668], [-3.575, 10.381, 16.621], [-0.216, 5.071, 16.664], [1.09, 7.725, 16.762], [2.579, 6.868, 17.081], [-0.093, 1.539, 17.016], [-0.756, 12.21, 17.016], [1.242, 4.223, 17.022], [-3.425, 6.869, 17.003], [-2.111, 9.544, 16.999], [-3.697, 13.889, 17.816], [-6.365, 8.565, 17.795], [-3.025, 3.224, 17.792], [-5.033, 11.227, 17.783], [-1.694, 5.89, 17.787], [-0.381, 8.558, 17.808], [-1.965, 12.927, 18.545], [-4.639, 7.59, 18.538], [-1.304, 2.254, 18.547], [-3.311, 10.257, 18.524], [0.035, 4.926, 18.542], [1.359, 7.584, 18.591], [2.826, 6.73, 18.873], [0.156, 1.402, 18.84], [-0.505, 12.08, 18.842], [1.496, 4.075, 18.845], [-3.18, 6.74, 18.832], [-1.857, 9.409, 18.84], [-6.177, 6.742, 18.943], [-4.84, 9.41, 18.937], [-1.506, 4.074, 18.93], [-3.509, 12.068, 18.936], [-0.187, 6.737, 18.964], [1.154, 9.412, 18.955], [-3.637, 15.595, 19.267], [-6.306, 10.259, 19.26], [-2.971, 4.924, 19.266], [-4.972, 12.915, 19.283], [-1.65, 7.592, 19.273], [-0.313, 10.259, 19.269], [-4.706, 5.901, 20.021], [-3.375, 8.568, 20.031], [-0.036, 3.233, 20.018], [-2.04, 11.235, 20.025], [1.289, 5.893, 20.041], [2.628, 8.57, 20.032], [-6.442, 6.881, 20.78], [-5.103, 9.548, 20.782], [-1.77, 4.211, 20.781], [-3.781, 12.211, 20.782], [-0.44, 6.876, 20.807], [0.893, 9.548, 20.799], [-3.904, 15.735, 21.114], [-6.568, 10.399, 21.106], [-3.236, 5.062, 21.109], [-5.247, 13.059, 21.128], [-1.908, 7.727, 21.125], [-0.573, 10.396, 21.12], [-2.24, 13.068, 21.206], [-4.901, 7.722, 21.213], [-1.568, 2.402, 21.213], [-3.571, 10.399, 21.218], [-0.237, 5.049, 21.229], [1.096, 7.736, 21.237], [2.555, 6.879, 21.5], [-0.104, 1.546, 21.484], [-0.778, 12.222, 21.498], [1.221, 4.198, 21.524], [-3.444, 6.871, 21.512], [-2.118, 9.549, 21.517], [-3.726, 13.914, 22.248], [-6.378, 8.581, 22.242], [-3.054, 3.252, 22.245], [-5.055, 11.244, 22.276], [-1.716, 5.903, 22.268], [-0.397, 8.586, 22.272], [-1.991, 12.949, 23.023], [-4.662, 7.585, 23.036], [-1.334, 2.26, 23.017], [-3.324, 10.264, 23.054], [0.006, 4.903, 23.057], [1.333, 7.606, 23.054], [2.811, 6.76, 23.37], [0.162, 1.41, 23.332], [-0.503, 12.102, 23.355], [1.472, 4.062, 23.421], [-3.186, 6.734, 23.384], [-1.859, 9.421, 23.398], [-6.211, 6.756, 23.539], [-4.863, 9.408, 23.518], [-1.535, 4.079, 23.565], [-3.532, 12.085, 23.51], [-0.208, 6.728, 23.534], [1.105, 9.461, 23.566]]}}, {"contact_face": "(010)", "contact_strains_percent": [-0.5, -0.9], "area_angstrom2": 80.1, "formula": "B120Be40Fe38Te35", "electron_barrier_eV": 1.43, "hole_barrier_eV": 0.98, "interface_energy_J_per_m2": 2.2, "rough_electron_barriers_at_the_semiconductors_upper_and_lower_faces_from_the_field_in_its_middle_eV": [1.5, 1.35], "k_mesh": [4, 4, 1], "largest_force_eV_per_angstrom": 0.063, "relaxation_settled": true, "thickest_mixed_layer_angstrom": 0.6, "contact_atoms": 158, "contact_atoms_over_3.6_angstrom_from_the_semiconductors": 89, "structure_from_the_learned_potential": {"lattice_angstrom": [[4.002, 8.005, 0.0], [-8.005, 4.002, 0.0], [-5.063, -0.472, 34.906]], "species": ["B", "B", "B", "B", "B", "B", "Fe", "Fe", "Fe", "Fe", "Fe", "Fe", "B", "B", "B", "B", "B", "B", "B", "B", "B", "B", "B", "B", "B", "B", "B", "B", "B", "B", "B", "B", "B", "B", "B", "B", "Fe", "Fe", "Fe", "Fe", "Fe", "Fe", "Be", "Be", "Be", "Be", "Be", "Fe", "Be", "Te", "Te", "Te", "Te", "Te", "Be", "Be", "Be", "Be", "Be", "Te", "Te", "Te", "Te", "Te", "Be", "Be", "Be", "Be", "Be", "Te", "Te", "Te", "Te", "Te", "Be", "Be", "Be", "Be", "Be", "Te", "Te", "Te", "Te", "Te", "Be", "Be", "Be", "Be", "Be", "Te", "Te", "Te", "Te", "Te", "Be", "Be", "Be", "Be", "Be", "Te", "Te", "Te", "Te", "Te", "Be", "Be", "Be", "Be", "Be", "Te", "Te", "Te", "Te", "Te", "Fe", "Be", "Be", "Be", "Be", "Fe", "Fe", "Fe", "Fe", "Fe", "Fe", "B", "B", "B", "B", "B", "B", "B", "B", "B", "B", "B", "B", "B", "B", "B", "B", "B", "B", "B", "B", "B", "B", "B", "B", "Fe", "Fe", "Fe", "Fe", "Fe", "Fe", "B", "B", "B", "B", "B", "B", "B", "B", "B", "B", "B", "B", "B", "B", "B", "B", "B", "B", "B", "B", "B", "B", "B", "B", "Fe", "Fe", "Fe", "Fe", "Fe", "Fe", "B", "B", "B", "B", "B", "B", "B", "B", "B", "B", "B", "B", "B", "B", "B", "B", "B", "B", "B", "B", "B", "B", "B", "B", "Fe", "Fe", "Fe", "Fe", "Fe", "Fe", "B", "B", "B", "B", "B", "B", "B", "B", "B", "B", "B", "B", "B", "B", "B", "B", "B", "B"], "cartesian_positions_angstrom": [[-3.632, 9.487, -14.315], [-4.942, 6.821, -14.317], [-6.278, 4.134, -14.307], [0.356, 7.493, -14.278], [-2.313, 2.165, -14.255], [-0.985, 4.826, -14.255], [-2.979, 7.481, -13.637], [-1.632, 10.165, -13.617], [2.335, 8.182, -13.584], [1.002, 5.513, -13.578], [-4.339, 4.842, -13.591], [-0.289, 2.807, -13.526], [2.975, 6.19, -12.85], [-2.351, 5.501, -12.881], [-3.698, 2.854, -12.85], [-1.038, 8.184, -12.849], [1.654, 3.565, -12.788], [0.279, 0.829, -12.762], [-3.348, 9.339, -12.663], [-4.712, 6.724, -12.658], [-6.061, 4.013, -12.639], [0.617, 7.364, -12.599], [-0.69, 4.675, -12.584], [-2.025, 2.025, -12.576], [-2.075, 7.013, -11.817], [-3.477, 4.394, -11.793], [-0.73, 9.718, -11.777], [3.183, 7.703, -11.686], [1.893, 5.142, -11.687], [-2.346, 10.459, -11.715], [-3.612, 7.864, -11.714], [1.588, 8.541, -11.641], [-5.113, 5.248, -11.648], [-0.971, 3.134, -11.58], [0.27, 5.888, -11.584], [0.603, 2.326, -11.476], [-4.261, 9.8, -11.087], [-0.326, 7.832, -11.02], [-5.449, 7.323, -11.015], [-6.986, 4.269, -10.995], [-1.694, 5.063, -11.002], [-2.93, 2.577, -10.974], [0.471, 4.202, -10.599], [1.746, 6.868, -10.496], [-1.051, 1.228, -10.358], [-3.124, 6.788, -10.201], [-1.456, 10.204, -10.042], [-4.19, 4.772, -10.002], [-6.294, 5.887, -9.763], [-2.078, 3.85, -8.746], [-1.886, 8.19, -8.589], [-6.027, 7.986, -8.483], [-6.125, 3.935, -8.416], [2.066, 7.948, -8.364], [-3.989, 4.077, -7.156], [-0.057, 3.962, -7.124], [-3.939, 8.042, -7.108], [0.018, 8.03, -7.055], [3.916, 7.943, -6.9], [0.007, 10.054, -5.689], [-3.977, 6.031, -5.712], [-3.989, 9.951, -5.609], [-0.016, 2.012, -5.655], [-0.026, 5.982, -5.704], [2.001, 6.004, -4.245], [-2.001, 2.001, -4.245], [-2.001, 6.004, -4.245], [-2.001, 10.006, -4.245], [-6.004, 6.004, -4.245], [2.001, 8.005, -2.83], [-2.001, 4.002, -2.83], [-2.001, 8.005, -2.83], [-6.004, 4.002, -2.83], [-6.004, 8.005, -2.83], [-4.002, 8.005, -1.415], [0.0, 0.0, -1.415], [0.0, 4.002, -1.415], [0.0, 8.005, -1.415], [-4.002, 4.002, -1.415], [-4.002, 10.006, 0.0], [0.0, 2.001, 0.0], [0.0, 6.004, 0.0], [0.0, 10.006, 0.0], [-4.002, 6.004, 0.0], [-2.001, 6.004, 1.415], [-2.001, 10.006, 1.415], [-6.004, 6.004, 1.415], [2.001, 6.004, 1.415], [-2.001, 2.001, 1.415], [-2.001, 8.005, 2.83], [-6.004, 4.002, 2.83], [-6.004, 8.005, 2.83], [2.001, 8.005, 2.83], [-2.001, 4.002, 2.83], [0.0, 4.002, 4.245], [0.0, 8.005, 4.245], [-4.002, 4.002, 4.245], [-4.002, 8.005, 4.245], [4.002, 8.005, 4.245], [-0.038, 6.0, 5.652], [0.041, 10.005, 5.647], [-4.048, 5.989, 5.706], [-4.001, 10.002, 5.634], [0.036, 2.02, 5.71], [-1.981, 9.988, 6.997], [1.985, 6.01, 6.998], [-2.041, 5.914, 7.072], [-1.974, 2.092, 7.08], [-6.011, 5.995, 7.228], [-1.999, 7.94, 8.406], [2.058, 8.057, 8.408], [-5.852, 3.817, 8.524], [1.848, 4.177, 8.543], [-2.04, 4.019, 8.736], [0.035, 7.956, 9.893], [-0.94, 5.9, 10.071], [-2.982, 1.998, 10.094], [-4.622, 8.504, 10.351], [-3.342, 11.482, 10.344], [-3.964, 4.894, 10.842], [-2.537, 7.676, 10.869], [2.562, 8.344, 10.862], [1.258, 5.605, 10.867], [-0.031, 3.133, 10.844], [-1.254, 10.386, 10.881], [-4.758, 10.371, 11.409], [-3.169, 9.612, 11.444], [-7.461, 5.052, 11.476], [-6.052, 7.701, 11.52], [-0.76, 8.45, 11.611], [-2.106, 5.737, 11.593], [-4.463, 6.924, 11.538], [-3.415, 3.043, 11.612], [-5.882, 4.266, 11.578], [-1.826, 2.242, 11.649], [0.833, 7.521, 11.667], [-0.519, 4.933, 11.678], [0.917, 2.539, 12.397], [3.549, 7.88, 12.442], [2.263, 5.211, 12.449], [-3.112, 4.564, 12.505], [-1.783, 7.24, 12.557], [-0.465, 9.93, 12.567], [-4.814, 5.409, 12.592], [-3.431, 8.066, 12.649], [-2.141, 10.753, 12.644], [-0.757, 3.383, 12.7], [1.921, 8.708, 12.741], [0.589, 6.026, 12.745], [-4.034, 10.027, 13.405], [-5.365, 7.354, 13.436], [-6.726, 4.697, 13.436], [-0.038, 8.034, 13.493], [-2.712, 2.694, 13.499], [-1.388, 5.365, 13.498], [0.632, 2.687, 14.1], [3.295, 8.022, 14.124], [1.964, 5.358, 14.122], [-3.327, 4.667, 14.187], [-1.993, 7.34, 14.21], [-0.651, 10.006, 14.224], [-4.958, 5.48, 14.322], [-0.976, 3.496, 14.382], [-2.298, 10.824, 14.348], [1.681, 8.838, 14.403], [-3.634, 8.163, 14.349], [0.344, 6.166, 14.404], [1.674, 3.83, 15.075], [-2.328, 5.832, 15.139], [0.333, 1.171, 15.08], [-3.648, 3.17, 15.143], [3.013, 6.5, 15.074], [-0.984, 8.501, 15.147], [-4.688, 7.009, 15.36], [-0.687, 5.009, 15.397], [-6.024, 4.35, 15.36], [-2.011, 2.346, 15.402], [-3.355, 9.685, 15.363], [0.651, 7.68, 15.409], [-4.032, 5.017, 16.071], [-0.013, 3.011, 16.065], [-1.358, 10.356, 16.085], [2.654, 8.345, 16.075], [-2.695, 7.689, 16.078], [1.323, 5.676, 16.074], [-6.014, 7.678, 16.738], [-2.016, 5.679, 16.782], [-7.349, 5.009, 16.74], [-3.348, 3.011, 16.789], [-4.676, 10.346, 16.738], [-0.676, 8.346, 16.791], [-4.386, 6.866, 17.025], [-0.369, 4.858, 17.042], [-5.721, 4.196, 17.027], [-1.704, 2.189, 17.05], [-3.046, 9.536, 17.034], [0.967, 7.524, 17.056], [0.969, 2.516, 17.716], [-3.061, 4.534, 17.745], [3.638, 7.853, 17.719], [-0.388, 9.868, 17.758], [2.308, 5.187, 17.721], [-1.723, 7.202, 17.747], [-4.691, 5.347, 18.018], [-0.668, 3.34, 17.998], [-2.017, 10.684, 18.035], [2.001, 8.674, 18.013], [-3.354, 8.019, 18.02], [0.666, 6.004, 18.006], [-5.349, 7.345, 18.685], [-1.355, 5.35, 18.691], [-6.685, 4.667, 18.689], [-2.693, 2.685, 18.707], [-4.011, 10.022, 18.696], [-0.026, 8.015, 18.713], [0.648, 2.679, 19.364], [-3.365, 4.682, 19.406], [3.305, 8.017, 19.374], [-0.676, 10.01, 19.429], [1.983, 5.346, 19.371], [-2.024, 7.358, 19.406], [-5.007, 5.502, 19.676], [-0.986, 3.504, 19.64], [-2.307, 10.83, 19.706], [1.671, 8.839, 19.655], [-3.669, 8.18, 19.675], [0.347, 6.161, 19.651], [1.688, 3.829, 20.374], [-2.321, 5.838, 20.393], [0.338, 1.156, 20.362], [-3.64, 3.16, 20.431], [3.016, 6.503, 20.379], [-0.963, 8.484, 20.442]]}, "structure_relaxed_in_r2scan": {"lattice_angstrom": [[4.002, 8.005, 0.0], [-8.005, 4.002, 0.0], [-5.029, -0.503, 34.92]], "species": ["B", "B", "B", "B", "B", "B", "Fe", "Fe", "Fe", "Fe", "Fe", "Fe", "B", "B", "B", "B", "B", "B", "B", "B", "B", "B", "B", "B", "B", "B", "B", "B", "B", "B", "B", "B", "B", "B", "B", "B", "Fe", "Fe", "Fe", "Fe", "Fe", "Fe", "Be", "Be", "Be", "Be", "Be", "Fe", "Be", "Te", "Te", "Te", "Te", "Te", "Be", "Be", "Be", "Be", "Be", "Te", "Te", "Te", "Te", "Te", "Be", "Be", "Be", "Be", "Be", "Te", "Te", "Te", "Te", "Te", "Be", "Be", "Be", "Be", "Be", "Te", "Te", "Te", "Te", "Te", "Be", "Be", "Be", "Be", "Be", "Te", "Te", "Te", "Te", "Te", "Be", "Be", "Be", "Be", "Be", "Te", "Te", "Te", "Te", "Te", "Be", "Be", "Be", "Be", "Be", "Te", "Te", "Te", "Te", "Te", "Fe", "Be", "Be", "Be", "Be", "Fe", "Fe", "Fe", "Fe", "Fe", "Fe", "B", "B", "B", "B", "B", "B", "B", "B", "B", "B", "B", "B", "B", "B", "B", "B", "B", "B", "B", "B", "B", "B", "B", "B", "Fe", "Fe", "Fe", "Fe", "Fe", "Fe", "B", "B", "B", "B", "B", "B", "B", "B", "B", "B", "B", "B", "B", "B", "B", "B", "B", "B", "B", "B", "B", "B", "B", "B", "Fe", "Fe", "Fe", "Fe", "Fe", "Fe", "B", "B", "B", "B", "B", "B", "B", "B", "B", "B", "B", "B", "B", "B", "B", "B", "B", "B", "B", "B", "B", "B", "B", "B", "Fe", "Fe", "Fe", "Fe", "Fe", "Fe", "B", "B", "B", "B", "B", "B", "B", "B", "B", "B", "B", "B", "B", "B", "B", "B", "B", "B"], "cartesian_positions_angstrom": [[-3.653, 9.517, -14.309], [-4.965, 6.85, -14.298], [-6.308, 4.171, -14.289], [0.349, 7.517, -14.294], [-2.318, 2.192, -14.273], [-0.994, 4.851, -14.267], [-3.003, 7.51, -13.647], [-1.653, 10.192, -13.632], [2.313, 8.218, -13.607], [0.972, 5.531, -13.6], [-4.353, 4.872, -13.605], [-0.331, 2.862, -13.573], [2.961, 6.218, -12.856], [-2.368, 5.539, -12.866], [-3.721, 2.879, -12.835], [-1.059, 8.22, -12.839], [1.652, 3.576, -12.784], [0.276, 0.864, -12.78], [-3.36, 9.365, -12.65], [-4.71, 6.746, -12.632], [-6.059, 4.018, -12.618], [0.602, 7.39, -12.621], [-0.724, 4.708, -12.593], [-2.04, 2.065, -12.6], [-2.084, 7.054, -11.808], [-3.486, 4.414, -11.793], [-0.76, 9.746, -11.768], [3.165, 7.735, -11.694], [1.876, 5.182, -11.679], [-2.358, 10.472, -11.697], [-3.613, 7.898, -11.693], [1.584, 8.571, -11.645], [-5.117, 5.256, -11.62], [-0.972, 3.146, -11.591], [0.28, 5.92, -11.583], [0.581, 2.358, -11.481], [-4.292, 9.844, -11.118], [-0.294, 7.874, -11.051], [-5.472, 7.366, -11.004], [-7.026, 4.288, -11.028], [-1.713, 5.081, -11.008], [-2.916, 2.59, -10.99], [0.447, 4.2, -10.662], [1.751, 6.882, -10.484], [-1.028, 1.245, -10.365], [-3.148, 6.784, -10.228], [-1.501, 10.116, -10.036], [-4.172, 4.78, -10.024], [-6.258, 5.859, -9.816], [-2.076, 3.863, -8.747], [-1.932, 8.139, -8.534], [-6.003, 7.991, -8.483], [-6.105, 3.904, -8.396], [2.072, 7.959, -8.351], [-3.985, 4.09, -7.155], [-0.045, 3.927, -7.151], [-3.953, 8.043, -7.086], [0.022, 8.017, -7.064], [3.942, 7.944, -6.913], [0.007, 10.055, -5.689], [-3.983, 6.028, -5.69], [-3.995, 9.962, -5.594], [-0.012, 2.001, -5.642], [-0.02, 5.966, -5.706], [2.001, 6.004, -4.245], [-2.001, 2.001, -4.245], [-2.001, 6.004, -4.245], [-2.001, 10.006, -4.245], [-6.004, 6.004, -4.245], [2.001, 8.005, -2.83], [-2.001, 4.002, -2.83], [-2.001, 8.005, -2.83], [-6.004, 4.002, -2.83], [-6.004, 8.005, -2.83], [-4.002, 8.005, -1.415], [0.0, 0.0, -1.415], [0.0, 4.002, -1.415], [0.0, 8.005, -1.415], [-4.002, 4.002, -1.415], [-4.002, 10.006, 0.0], [0.0, 2.001, 0.0], [0.0, 6.004, 0.0], [0.0, 10.006, 0.0], [-4.002, 6.004, 0.0], [-2.001, 6.004, 1.415], [-2.001, 10.006, 1.415], [-6.004, 6.004, 1.415], [2.001, 6.004, 1.415], [-2.001, 2.001, 1.415], [-2.001, 8.005, 2.83], [-6.004, 4.002, 2.83], [-6.004, 8.005, 2.83], [2.001, 8.005, 2.83], [-2.001, 4.002, 2.83], [0.0, 4.002, 4.245], [0.0, 8.005, 4.245], [-4.002, 4.002, 4.245], [-4.002, 8.005, 4.245], [4.002, 8.005, 4.245], [-0.032, 6.004, 5.63], [0.027, 10.006, 5.63], [-4.052, 5.997, 5.689], [-4.005, 9.999, 5.645], [0.03, 2.021, 5.71], [-1.969, 9.975, 7.016], [1.966, 6.011, 7.018], [-2.039, 5.941, 7.036], [-1.996, 2.083, 7.066], [-6.008, 5.981, 7.224], [-1.972, 7.942, 8.39], [2.017, 8.06, 8.382], [-5.839, 3.83, 8.521], [1.832, 4.145, 8.551], [-2.061, 4.061, 8.659], [0.037, 7.933, 9.927], [-0.868, 5.83, 10.104], [-2.997, 1.949, 10.163], [-4.589, 8.444, 10.362], [-3.298, 11.482, 10.398], [-3.941, 4.895, 10.85], [-2.488, 7.692, 10.887], [2.541, 8.292, 10.875], [1.304, 5.603, 10.892], [0.025, 3.144, 10.86], [-1.24, 10.363, 10.911], [-4.712, 10.338, 11.433], [-3.151, 9.614, 11.473], [-7.408, 5.051, 11.494], [-6.012, 7.672, 11.537], [-0.722, 8.429, 11.625], [-2.066, 5.715, 11.591], [-4.431, 6.909, 11.574], [-3.364, 3.048, 11.617], [-5.851, 4.252, 11.613], [-1.798, 2.228, 11.658], [0.846, 7.512, 11.684], [-0.498, 4.921, 11.705], [0.941, 2.531, 12.422], [3.57, 7.878, 12.446], [2.279, 5.199, 12.474], [-3.076, 4.558, 12.51], [-1.751, 7.225, 12.565], [-0.419, 9.92, 12.566], [-4.776, 5.397, 12.638], [-3.397, 8.056, 12.663], [-2.086, 10.732, 12.685], [-0.74, 3.373, 12.707], [1.942, 8.7, 12.746], [0.61, 6.017, 12.748], [-4.028, 10.027, 13.455], [-5.351, 7.358, 13.475], [-6.719, 4.689, 13.476], [-0.028, 8.028, 13.521], [-2.7, 2.692, 13.523], [-1.375, 5.373, 13.522], [0.656, 2.684, 14.118], [3.314, 8.016, 14.134], [1.988, 5.35, 14.141], [-3.326, 4.67, 14.183], [-1.981, 7.339, 14.216], [-0.65, 10.012, 14.219], [-4.967, 5.487, 14.344], [-0.966, 3.496, 14.381], [-2.301, 10.828, 14.364], [1.695, 8.833, 14.401], [-3.623, 8.166, 14.353], [0.361, 6.16, 14.405], [1.69, 3.826, 15.1], [-2.315, 5.83, 15.152], [0.347, 1.169, 15.104], [-3.637, 3.168, 15.153], [3.026, 6.498, 15.101], [-0.97, 8.503, 15.157], [-4.658, 7.005, 15.355], [-0.658, 4.999, 15.383], [-6.0, 4.345, 15.358], [-1.983, 2.338, 15.385], [-3.332, 9.679, 15.357], [0.681, 7.673, 15.394], [-4.021, 5.018, 16.092], [-0.012, 3.014, 16.085], [-1.351, 10.358, 16.107], [2.658, 8.349, 16.096], [-2.687, 7.69, 16.098], [1.324, 5.682, 16.092], [-6.035, 7.694, 16.771], [-2.039, 5.696, 16.808], [-7.37, 5.027, 16.772], [-3.375, 3.029, 16.814], [-4.701, 10.362, 16.772], [-0.701, 8.366, 16.816], [-4.395, 6.875, 17.022], [-0.386, 4.87, 17.04], [-5.731, 4.207, 17.026], [-1.723, 2.202, 17.046], [-3.059, 9.543, 17.03], [0.95, 7.536, 17.052], [0.95, 2.534, 17.746], [-3.068, 4.543, 17.776], [3.62, 7.869, 17.752], [-0.398, 9.88, 17.788], [2.287, 5.201, 17.751], [-1.73, 7.212, 17.776], [-4.71, 5.363, 18.007], [-0.696, 3.357, 18.0], [-2.043, 10.703, 18.018], [1.974, 8.693, 18.015], [-3.373, 8.034, 18.009], [0.639, 6.022, 18.008], [-5.346, 7.348, 18.689], [-1.348, 5.352, 18.697], [-6.682, 4.678, 18.698], [-2.686, 2.684, 18.715], [-4.013, 10.024, 18.7], [-0.014, 8.02, 18.715], [0.676, 2.676, 19.404], [-3.331, 4.673, 19.444], [3.333, 8.008, 19.416], [-0.648, 10.005, 19.465], [2.008, 5.338, 19.41], [-1.994, 7.349, 19.442], [-4.985, 5.499, 19.677], [-0.976, 3.501, 19.661], [-2.297, 10.831, 19.693], [1.685, 8.835, 19.677], [-3.65, 8.174, 19.676], [0.357, 6.163, 19.672], [1.705, 3.824, 20.407], [-2.306, 5.834, 20.417], [0.358, 1.154, 20.396], [-3.627, 3.162, 20.459], [3.035, 6.498, 20.411], [-0.956, 8.49, 20.459]]}}], "notes_on_the_results": {"notes": ["in cell 1 the two interfaces together are rich in the semiconductor's anions, as the search could choose among a face's endings and add atoms; a real contact with fewer to draw on could have another barrier", "the search could add or remove atoms at the chemical potentials given, as if from a reservoir, and the interface energy includes what that gained; had the two crystals been their only source, with pure elements left over, the same cells would give 2.30 J/m², or less if those elements reacted in turn"]}, "run_times": ["structure search with the learned potential PET-MAD, 5 runs (170 to 292 atoms): 610 to 2,031 s each on 16 vCPUs (AMD EPYC, Intel Xeon).", "r²SCAN relaxation in our DFT code, 2 runs (233 to 292 atoms): 381 to 933 s each on 16 vCPUs (AMD EPYC).", "r²SCAN single point in our DFT code (292 atoms): 1,527 s on 60 vCPUs (Intel Xeon).", "r²SCAN single point in our DFT code (233 atoms): 269 s on 16 vCPUs (AMD EPYC)."]}